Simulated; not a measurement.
{"formula": "Ti4PTe5", "space_group": "C2/m", "property": "magnetic ground state among collinear orders", "method": {"name": "r²SCAN", "program": "dft", "known_error": "On metals with no moment on V to Ni or in an f shell in our tests, it told rightly whether a magnet has a net moment or is an antiferromagnet in 4 of 7, gave moments to 7 of 18 that have no magnetic order, and made weak magnets' moments several times too large. Its competing phases and elements may have used any of our builds. Put on one zero, their energies agreed within 0.13 meV per atom in nine of ten, but about one magnetic run in fifty ended in another state."}, "notes": ["The values leave out spin–orbit coupling."], "values": {"magnetic_order": "none", "kind_of_order_is_decided_in_this_method": true, "net_moment_μB_per_formula_unit": 0.0}, "structure": {"cell": {"a": 16.902, "b": 3.699, "c": 7.767, "beta": 102.26}, "sites": [["Ti", "4i", 0.145, 0, 0.072], ["Ti", "4i", 0.498, 0, 0.2124], ["P", "2a", 0, 0, 0], ["Te", "2c", 0, 0, 0.5], ["Te", "4i", 0.3287, 0, 0.1736], ["Te", "4i", 0.3376, 0, 0.6631]], "relaxed_in": "r²SCAN", "starting_structure": "a calculated one from the Alexandria database"}, "ground_state": {"method": "r²SCAN", "program": "dft", "energy_above_hull_meV_per_atom": 50}, "notes_on_the_results": {"notes": ["No lower state came from starting with parallel or opposed spins."]}}